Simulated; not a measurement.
{"formula": "CaMg2Al2N4", "space_group": "Cm", "property": "Pockels effect", "method": {"name": "r²SCAN perturbation theory for χ⁽²⁾, the Raman tensors, the Born charges and the vibrations at Γ, in a clamped cell at 0 K and at low optical frequency", "program": "The DFT code, with our own scripts for combining those by Veithen, Gonze and Ghosez's formula", "known_error": "In our tests on ten bulk crystals with gaps over 1.5 eV in r²SCAN, a main entry was typically 16% from the measured one and 0.6 to 1.3 times it, but three or four times off against films of AlN and GaN, and other entries were rougher."}, "notes": ["r is in Voigt's notation, with x along a, y along b and z normal to both. Symmetry gives the entries that aren't listed, and all change sign in the inverted crystal.", "Each largest value is over all polarisations of the light and directions of the field. The field's sense, which isn't given, is the one that makes r positive, and its parts' signs follow that.", "A field E changes the refractive index n by −n³rE/2.", "The electrons' and the ions' parts are given for the six largest entries only.", "The remaining notes are on the crystal's structure and ground state.", "The gap in r²SCAN is typically 20 to 30% too narrow, by our tests."], "caution": "The crystal's structure or ground state is in some doubt; see the notes after the results.", "values": {"largest_r_pm_per_V": 3.42, "largest_n3r_pm_per_V": 36.8, "largest_n3r_over_the_permittivity_along_the_field_pm_per_V": 2.55, "of_the_largest_r": {"light_polarised": "at θ = 19° from z and φ = 0° from x", "field": "at θ = 28° from z and φ = 0° from x", "electrons_part_pm_per_V": 1.0, "ions_part_pm_per_V": 2.42, "clamped_permittivity_along_the_field": 17.0, "vibrations_that_give_most": [{"frequency_cm-1": 124, "part_pm_per_V": 1.95, "kinetic_energy": "49% on N, 26% on Ca, 13% on Mg and 11% on Al"}]}, "of_the_largest_n3r_over_the_permittivity": {"light_polarised": "at θ = 8° from z and φ = 180° from x", "field": "at θ = 15° from z and φ = 180° from x", "refractive_index": 2.185, "r_pm_per_V": 2.94, "electrons_part_pm_per_V": 1.31, "ions_part_pm_per_V": 1.62, "clamped_permittivity_along_the_field": 12.0, "vibrations_that_give_most": [{"frequency_cm-1": 203, "part_pm_per_V": 0.9, "kinetic_energy": "48% on Ca, 26% on Mg and 17% on N"}, {"frequency_cm-1": 124, "part_pm_per_V": 0.66, "kinetic_energy": "49% on N, 26% on Ca, 13% on Mg and 11% on Al"}]}, "r_pm_per_V": {"r33": -3.16, "r51": -1.76, "r42": 1.72, "r13": -1.17, "r23": 0.88, "r11": 0.71, "r31": -0.65, "r21": 0.47, "r62": -0.19, "r53": -0.14}, "electrons_parts_pm_per_V": {"r33": -1.22, "r51": -0.61, "r42": 0.85, "r13": -0.61, "r23": 0.88, "r11": 0.1}, "ions_parts_pm_per_V": {"r33": -1.94, "r51": -1.15, "r42": 0.87, "r13": -0.56, "r23": 0.0, "r11": 0.61}, "refractive_indices_for_light_polarised": {"along b": 2.163, "along c": 2.17, "at θ = 46° from z and φ = 0° from x": 2.216}}, "structure": {"cell": {"a": 11.291, "b": 3.264, "c": 8.027, "beta": 133.36}, "sites": [["Ca", "2a", 0, 0, 0], ["Mg", "2a", 0.1978, 0, 0.8375], ["Mg", "2a", 0.6685, 0, 0.4817], ["Al", "2a", 0.412, 0, 0.6134], ["Al", "2a", 0.8458, 0, 0.2077], ["N", "2a", 0.2853, 0, 0.6865], ["N", "2a", 0.4304, 0, 0.1884], ["N", "2a", 0.6258, 0, 0.9077], ["N", "2a", 0.8577, 0, 0.4523]], "relaxed_in": "r²SCAN", "starting_structure": "a calculated one, made by putting other elements into a structure from the Materials Project or the Crystallography Open Database and relaxing it with the learned potential PET-OMat"}, "ground_state": {"method": "r²SCAN", "program": "dft", "energy_above_hull_meV_per_atom": 8, "magnetic_order": "none"}, "notes_on_the_results": {"notes": ["The electrons' response keeps r²SCAN's own gap, which is about 2.9 eV on its k-mesh, though a mesh can miss the band edges. The cell is clamped, as above its acoustic resonances, so the part that a piezoelectric strain adds is left out.", "The product n³r is largest for about the same light and field as r.", "The remaining notes are on the crystal's structure and ground state.", "The crystal lies 8 meV per atom above another structure of this formula, one from our own calculations in space group P4/m."]}, "run_times": {"this_property": ["r²SCAN DFPT Raman tensors and χ⁽²⁾ with their ground state (9 atoms, 147 k-points, 324-point k-mesh for the density and further k-points of its own for the field's response): 50 s on 16 vCPUs (AMD EPYC).", "r²SCAN DFPT Γ-point phonons, permittivity and Born charges with their ground state (9 atoms, 160 k-points, further k-points of its own for the field's response): 23 s on 16 vCPUs (AMD EPYC).", "Together these used 19 vCPU-minutes."]}}